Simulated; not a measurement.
{"material": "amorphous SiO₂/largely crystalline HfO₂ with an oxide layer of 75% Sc and 25% Nb", "family": "dipole layers between amorphous silica and largely crystalline hafnia", "design": {"dopant": "Sc", "codopant": "Nb", "share": 25}, "added_cations_1e14_per_cm2": {"Nb": 1.81, "Sc": 5.44}, "method": "Learned potentials made this structure. NEP89 quenched the two films, and PET-MAD relaxed them, and then, with every mass set to 25 u, melted the middle of the stack at 5000 K, held it at 3200 K for 4.5 ps, cooled it to 1400 K in 9 ps and then to 100 K, and relaxed it. r²SCAN at 500 eV (PAW, Γ point, dipole correction) then relaxed it for up to 12 steps, towards 0.12 eV/Å. Atoms tagged 0 stayed where the potentials put them, and those tagged 2 moved as one body. The undoped stacks' and crystalline oxides' values were calculated beforehand in the DFT code, with the same PAW files. A threshold shift is the vacuum step of a blank, which is the same stack with a layer of HfO₂, less this stack's.", "check_against_measurements": "This method missed its check: for six elements, differences between mean shifts were 0.32 V off, where 0.25 was allowed and predicting no change gives 0.44. That supports a large change's direction, and not its size. The other quantities are unchecked. No measured shift was compared for Nb. Measured with Sc alone, in other stacks: −0.05 V for a whole film of its oxide, with fixed charge taken out (Adachi et al., ECS Transactions 11(4), 157, 2007).", "limits": "There is no silicon channel, gate metal or fixed charge, and the layer was put at the interface by hand. The potentials have no explicit long-range electrostatics. PET-MAD's energies favour large dipoles more than r²SCAN's do, so it probably exaggerates differences between layers. The slab's free faces can set its gap. The melt's height is fixed by an assumed volume for each oxide, which the added thickness mostly repeats.", "note": "This is one small glass. Its step scatters from glass to glass by 0.6 to 1.2 V, depending on the layer, so only the mean of many is a prediction. A state's shares are as the DFT code divides it among the atoms, and another division would give other shares.", "zero_of_the_shifts": "The blank only adds HfO₂ to HfO₂, which should shift nothing, yet its vacuum step lies 0.26 ± 0.05 V from that of the stack with no layer, for an unknown cause. So the zero of these shifts is unsure by about that much, and those from the blank were mostly more negative than the measured ones. This layer's mean shift is negative from the blank and positive from the stack with no layer, so the calculation doesn't show which way it moves a threshold.", "threshold_shift_of_all_cells_V": {"mean": -0.209, "standard_error": 0.058, "cells": 128, "mean_from_the_stack_with_no_layer": 0.055}, "r2SCAN": {"vacuum_step_hafnia_less_silica_eV": -1.439, "slab_gap_eV": 3.268, "highest_filled_state_shares": {"Si": 0.02, "O": 0.95, "Hf": 0.02, "Sc": 0.02, "Nb": 0.0}, "lowest_empty_state_shares": {"Si": 0.0, "O": 0.3, "Hf": 0.04, "Sc": 0.04, "Nb": 0.62}, "threshold_shift_V": 0.035, "largest_force_left_eV_per_angstrom": 0.098, "dopants": {"Nb": {"effective_coordination_number": 4.95, "oxygen_bond_angstrom": 1.953, "share_of_its_oxygens_on_Si": 0.27, "share_of_its_oxygens_on_Hf": 0.73}, "Sc": {"effective_coordination_number": 4.8, "oxygen_bond_angstrom": 2.078, "share_of_its_oxygens_on_Si": 0.33, "share_of_its_oxygens_on_Hf": 0.67}}, "Si_O_Si_bridges": 43, "oxygens_on_one_Si": 10, "O_O_bonds": 0}, "structure_from_the_learned_potentials": {"cell_angstrom": [10.5, 10.5, 29.0], "elements": "Si O Si O O Si Si O Si O O O O Si O Si O O O O Si O Si O O Si Si Si O O O O Si O O Si O O O Si O O O Si O Si O O O O O O O Si Si O O O O O O O Si Si Si O Si O O Si O O O Hf O O O Hf Hf O Hf O O O O O O O O O O Hf O O O Hf O O O Hf O O O O O Hf O O O Hf O Hf O Hf Hf O Hf O O O O O Hf Hf O Hf Hf O O O Hf O Hf Hf O O Hf O O O Hf O Hf Hf O Sc O O O O O O O Sc O O O Sc Sc O O Nb Sc O Nb Sc", "tags": "0000110001101111111110100001111010101101010011010100110011100000000011001221112122121221222111111121221122212212212212111222111122122112212221111111111111111111111111", "positions_angstrom": [[4.75, 7.036, 8.631], [2.42, 5.132, 5.885], [0.911, 1.338, 6.15], [9.968, 1.146, 5.381], [8.321, 8.948, 11.207], [7.245, 5.606, 9.265], [4.015, 5.354, 6.263], [6.361, 6.863, 8.841], [9.177, 10.267, 5.814], [10.053, 8.155, 9.538], [4.957, 9.376, 10.619], [8.077, 5.046, 7.984], [9.791, 5.176, 12.356], [2.374, 2.337, 14.461], [6.214, 4.691, 10.139], [2.015, 9.361, 11.102], [2.532, 4.21, 10.551], [7.915, 0.957, 12.101], [2.742, 0.31, 11.176], [2.011, 8.838, 9.549], [1.561, 4.712, 9.371], [4.184, 5.686, 7.872], [4.468, 8.005, 11.367], [8.884, 2.545, 8.096], [4.571, 6.675, 5.475], [6.017, 2.934, 6.238], [1.333, 4.062, 6.479], [4.353, 0.331, 10.978], [5.64, 7.553, 12.346], [7.037, 5.243, 12.701], [0.923, 2.573, 15.213], [9.097, 10.41, 7.454], [9.384, 4.716, 10.884], [2.568, 8.235, 5.494], [2.508, 3.008, 13.0], [8.727, 3.839, 7.123], [0.47, 9.423, 11.6], [4.61, 1.142, 9.598], [7.56, 3.459, 6.033], [9.686, 9.415, 10.527], [10.188, 4.301, 6.486], [6.281, 2.822, 11.811], [1.618, 2.688, 5.644], [0.97, 7.788, 8.847], [1.546, 6.304, 9.046], [7.541, 2.092, 11.019], [4.386, 8.223, 7.571], [8.624, 3.278, 10.903], [6.209, 0.022, 7.49], [9.741, 0.427, 9.813], [0.701, 8.116, 7.312], [10.209, 9.089, 5.294], [0.035, 4.436, 9.822], [2.848, 4.393, 12.154], [6.171, 10.5, 5.86], [0.667, 1.459, 7.75], [8.398, 5.962, 10.384], [4.461, 4.628, 12.236], [4.159, 7.005, 10.118], [5.818, 1.536, 5.399], [7.659, 10.104, 5.284], [1.819, 3.884, 8.0], [4.148, 8.184, 5.948], [5.887, 1.155, 8.6], [1.2, 8.951, 6.008], [4.926, 4.071, 5.846], [9.696, 1.158, 8.34], [5.078, 9.391, 5.359], [1.663, 7.98, 14.375], [5.969, 4.436, 11.747], [1.77, 10.483, 6.02], [5.759, 2.565, 7.809], [4.209, 5.926, 15.646], [4.238, 2.49, 23.292], [0.238, 9.493, 21.703], [9.229, 3.658, 19.822], [5.944, 1.467, 15.375], [4.675, 9.02, 19.771], [6.904, 7.74, 22.189], [3.984, 5.446, 18.647], [4.241, 5.988, 23.29], [3.095, 0.74, 23.713], [10.105, 0.288, 18.549], [5.537, 7.738, 23.661], [3.462, 3.045, 15.527], [0.24, 5.992, 21.703], [5.488, 9.492, 21.705], [7.166, 2.268, 18.038], [0.285, 4.239, 23.658], [8.014, 2.49, 21.9], [8.016, 5.99, 21.898], [8.86, 1.888, 19.154], [9.114, 7.801, 13.75], [6.136, 5.674, 17.312], [8.684, 0.581, 15.838], [2.168, 6.468, 18.787], [6.311, 4.133, 20.021], [4.628, 0.427, 19.12], [8.344, 4.24, 23.711], [9.848, 5.509, 19.766], [5.486, 2.491, 21.704], [3.096, 7.741, 23.712], [2.181, 0.501, 17.042], [3.069, 7.822, 19.986], [0.235, 2.489, 21.7], [9.49, 2.489, 23.288], [3.094, 4.24, 23.716], [10.017, 5.524, 17.718], [5.536, 4.239, 23.66], [9.492, 9.489, 23.291], [5.042, 7.95, 18.11], [9.489, 5.989, 23.288], [0.288, 0.741, 23.66], [8.14, 6.138, 17.016], [1.653, 4.24, 22.187], [2.766, 9.491, 21.901], [2.254, 9.298, 15.591], [5.488, 5.989, 21.704], [2.033, 5.597, 12.767], [7.974, 6.171, 19.022], [4.576, 2.848, 17.769], [8.346, 0.742, 23.715], [4.24, 9.49, 23.29], [6.903, 0.74, 22.19], [6.316, 7.831, 20.181], [0.117, 8.86, 18.04], [8.673, 9.036, 15.262], [10.193, 5.384, 14.89], [2.763, 2.491, 21.902], [2.767, 5.989, 21.901], [5.664, 2.207, 19.449], [5.536, 0.742, 23.662], [1.653, 0.739, 22.186], [5.924, 6.004, 19.356], [2.105, 4.894, 17.06], [8.015, 9.49, 21.907], [1.655, 7.74, 22.187], [7.21, 0.995, 20.094], [8.346, 7.737, 23.715], [0.287, 7.741, 23.659], [6.902, 4.24, 22.187], [1.35, 4.936, 19.79], [5.233, 7.555, 16.218], [7.736, 2.33, 16.092], [4.275, 9.271, 15.835], [4.029, 1.156, 16.493], [1.868, 8.051, 17.34], [8.092, 4.392, 15.912], [7.125, 9.796, 14.032], [9.049, 8.084, 17.129], [7.155, 7.584, 15.707], [0.176, 9.604, 15.946], [2.981, 8.36, 11.971], [0.24, 1.062, 16.554], [2.794, 0.767, 14.591], [7.831, 2.601, 14.058], [0.346, 7.455, 19.437], [7.633, 7.516, 12.294], [0.234, 4.262, 16.372], [7.13, 1.339, 9.653], [5.049, 0.707, 12.422], [6.593, 0.964, 13.513], [0.555, 6.602, 13.55], [9.636, 2.617, 17.262], [3.917, 4.528, 16.868], [8.526, 4.487, 13.871]]}, "structure_after_r2SCAN": {"cell_angstrom": [10.5, 10.5, 29.0], "elements": "Si O Si O O Si Si O Si O O O O Si O Si O O O O Si O Si O O Si Si Si O O O O Si O O Si O O O Si O O O Si O Si O O O O O O O Si Si O O O O O O O Si Si Si O Si O O Si O O O Hf O O O Hf Hf O Hf O O O O O O O O O O Hf O O O Hf O O O Hf O O O O O Hf O O O Hf O Hf O Hf Hf O Hf O O O O O Hf Hf O Hf Hf O O O Hf O Hf Hf O O Hf O O O Hf O Hf Hf O Sc O O O O O O O Sc O O O Sc Sc O O Nb Sc O Nb Sc", "tags": "0000110001101111111110100001111010101101010011010100110011100000000011001221112122121221222111111121221122212212212212111222111122122112212221111111111111111111111111", "positions_angstrom": [[4.75, 7.036, 8.631], [2.42, 5.132, 5.885], [0.911, 1.338, 6.15], [9.968, 1.146, 5.381], [8.284, 8.915, 11.174], [7.227, 5.593, 9.257], [4.015, 5.354, 6.263], [6.361, 6.863, 8.841], [9.177, 10.267, 5.814], [10.045, 8.136, 9.534], [4.914, 9.357, 10.631], [8.077, 5.046, 7.984], [9.782, 5.119, 12.307], [2.201, 2.241, 14.415], [6.178, 4.685, 10.117], [1.968, 9.367, 11.093], [2.484, 4.166, 10.544], [7.874, 0.902, 12.083], [2.698, 0.312, 11.151], [1.992, 8.854, 9.537], [1.539, 4.704, 9.364], [4.184, 5.686, 7.872], [4.403, 7.991, 11.372], [8.884, 2.545, 8.096], [4.571, 6.675, 5.475], [6.017, 2.934, 6.238], [1.333, 4.062, 6.479], [4.307, 0.319, 10.957], [5.537, 7.524, 12.386], [6.99, 5.2, 12.666], [0.744, 2.489, 15.16], [9.097, 10.41, 7.454], [9.361, 4.68, 10.839], [2.568, 8.235, 5.494], [2.388, 2.937, 12.964], [8.727, 3.839, 7.123], [0.426, 9.421, 11.591], [4.605, 1.122, 9.586], [7.56, 3.459, 6.033], [9.654, 9.398, 10.51], [10.188, 4.301, 6.486], [6.252, 2.783, 11.753], [1.618, 2.688, 5.644], [0.97, 7.788, 8.847], [1.539, 6.303, 9.064], [7.528, 2.049, 11.014], [4.386, 8.223, 7.571], [8.619, 3.234, 10.922], [6.209, 0.022, 7.49], [9.729, 0.417, 9.809], [0.701, 8.116, 7.312], [10.209, 9.089, 5.294], [0.001, 4.417, 9.766], [2.797, 4.321, 12.147], [6.171, 10.5, 5.86], [0.667, 1.459, 7.75], [8.377, 5.927, 10.372], [4.416, 4.532, 12.228], [4.139, 6.996, 10.111], [5.818, 1.536, 5.399], [7.659, 10.104, 5.284], [1.819, 3.884, 8.0], [4.148, 8.184, 5.948], [5.887, 1.155, 8.6], [1.2, 8.951, 6.008], [4.926, 4.071, 5.846], [9.696, 1.158, 8.34], [5.078, 9.391, 5.359], [1.549, 7.926, 14.296], [5.923, 4.39, 11.715], [1.77, 10.483, 6.02], [5.759, 2.565, 7.809], [3.96, 5.866, 15.447], [3.79, 2.366, 23.109], [-0.21, 9.369, 21.52], [8.883, 3.613, 19.718], [5.835, 1.378, 15.303], [4.498, 8.918, 19.458], [6.456, 7.615, 22.006], [3.741, 5.33, 18.524], [3.793, 5.864, 23.108], [2.647, 0.616, 23.53], [9.891, 0.194, 18.517], [5.089, 7.614, 23.478], [3.296, 2.943, 15.464], [-0.208, 5.868, 21.52], [5.04, 9.368, 21.522], [6.982, 2.222, 17.958], [-0.163, 4.115, 23.475], [7.566, 2.365, 21.717], [7.568, 5.866, 21.715], [8.624, 1.796, 19.125], [9.048, 7.73, 13.733], [5.856, 5.432, 17.104], [8.52, 0.508, 15.778], [1.924, 6.323, 18.642], [6.002, 4.029, 19.875], [4.445, 0.324, 18.674], [7.896, 4.116, 23.528], [9.54, 5.43, 19.6], [5.038, 2.367, 21.522], [2.648, 7.616, 23.53], [1.986, 0.428, 17.021], [2.977, 7.713, 19.725], [-0.213, 2.364, 21.517], [9.042, 2.364, 23.105], [2.646, 4.116, 23.533], [9.811, 5.529, 17.588], [5.088, 4.115, 23.478], [9.044, 9.365, 23.108], [4.949, 7.769, 17.862], [9.041, 5.864, 23.105], [-0.16, 0.617, 23.477], [7.899, 6.051, 16.865], [1.205, 4.116, 22.004], [2.318, 9.367, 21.718], [2.058, 9.25, 15.521], [5.04, 5.865, 21.521], [2.018, 5.55, 12.754], [7.678, 6.061, 18.84], [4.382, 2.794, 17.657], [7.898, 0.618, 23.532], [3.792, 9.366, 23.107], [6.455, 0.616, 22.007], [6.054, 7.72, 19.999], [-0.096, 8.765, 18.002], [8.544, 8.962, 15.218], [10.117, 5.273, 14.802], [2.315, 2.367, 21.719], [2.319, 5.865, 21.718], [5.422, 2.125, 19.273], [5.088, 0.617, 23.479], [1.205, 0.615, 22.003], [5.637, 5.896, 19.178], [1.93, 4.86, 16.938], [7.567, 9.366, 21.724], [1.207, 7.616, 22.004], [6.89, 0.841, 19.932], [7.898, 7.613, 23.532], [-0.161, 7.617, 23.476], [6.454, 4.116, 22.004], [1.027, 4.787, 19.642], [5.032, 7.473, 15.948], [7.597, 2.265, 16.035], [4.086, 9.208, 15.761], [3.863, 1.021, 16.549], [1.624, 7.953, 17.263], [8.014, 4.308, 15.815], [7.032, 9.666, 13.92], [8.829, 8.01, 17.074], [6.981, 7.466, 15.555], [-0.005, 9.53, 15.902], [2.917, 8.352, 11.956], [0.061, 0.988, 16.531], [2.544, 0.655, 14.527], [7.736, 2.519, 14.006], [0.198, 7.384, 19.433], [7.547, 7.559, 12.33], [0.071, 4.181, 16.323], [7.138, 1.314, 9.635], [4.972, 0.704, 12.41], [6.525, 0.886, 13.482], [0.491, 6.51, 13.497], [9.463, 2.532, 17.254], [3.775, 4.478, 16.704], [8.495, 4.378, 13.77]]}, "run_times": ["melt and quench of 2 cells with the learned potential PET-MAD, 64 runs (166 atoms): 2,977 to 4,756 s each on 4 vCPUs (AMD EPYC, Intel Xeon).", "r²SCAN relaxation, 128 runs (166 atoms): 106 to 1,069 s each on 16 vCPUs (AMD EPYC, Intel Xeon).", "HSE06 single point, 4 runs (166 atoms): 467 to 502 s each on 16 vCPUs (AMD EPYC)."]}